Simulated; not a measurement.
{"series": "Selective deposition: each precursor, with no inhibitor, on two surfaces. The first is bare Ru(0001), and the second is amorphous Si₃N₄ with 4.3 F and 4.3 NH per nm²", "what_changes": "the precursor", "about": "These values are gathered from the members' own records, and the series may have further members that aren't given here. A pair of members is compared in the methods that have both. The methods disagree on it if two put it in opposite orders, each by more than any stated margin, and it's otherwise too close to tell if one is within that margin. Signs are counted likewise. A percentage is null where the mean size is within the margin. Agreement between methods doesn't show that they're right.", "quantities": [{"quantity": "log₁₀ of the precursor's uptake on the first surface over that on the second, at 250 °C", "methods_and_checks": ["Plane-wave PAW DFT, on periodic slabs. Learned potentials quenched any glass and proposed the poses and paths, and r²SCAN+rVV10 refined the lowest, so it gives the structures, bond lengths and charges. The other functionals' energies are single points on those structures, with hybrids only where the slab has a gap. A lower pose or path may exist, and only a few sorts of first reaction were searched. Rates are by transition-state theory, with the precursor at 10 Pa, and some vibrations only estimated. They can't exceed the collisions, so methods that reach that limit agree whatever their barriers. The precursor's uptake is how often an empty site gains it for at least a second. Where the bound molecule stays that long, every collision is assumed to count, less any that a calculated saddle before that state turns back. Otherwise it's the collisions times the chance of its likeliest reaction that leaves its central atom there. It has a range where a product can fall back or carry that atom off, or where the whole molecule, if it ignored its neighbours, would fill most sites but leaves within a second, as the further step that uses that state up takes a second or no time. Where r²SCAN+rVV10 has a by-product leave within that second, its calculated exit is the further step, and gives no range. A method that gives a member such a range has no value for it, so the tallies leave it out, and can overstate the agreement. An H that splits off on a metal is assumed not to return. rev-vdW-DF2 and optB88-vdW are close kin, so their agreement shows little. A star marks what is bound to the surface, and ·H a molecule or ligand that has taken up a hydrogen. This method's transition states missed our check against measurements: r²SCAN+rVV10 put 18 of 19, mostly of small molecules on silicon and metals, lower against the gas than experiments do, and was off by 0.38 eV on average (76% of their mean size, or 3.7 decades in a rate at 250 °C), and rev-vdW-DF2 by 0.30 eV (59%). A second check judged r²SCAN+rVV10's mean errors by pass marks that we fixed beforehand. Its measurements are mostly of small molecules, and its desorptions mostly of weakly bound ones, near 200 K. The 55 free-energy barriers to desorption from metals were 22% off, mostly too high, which passes, but is no better than guessing one value for all (rev-vdW-DF2 was 30% off, mostly too low, and misses). Without Au and Ag r²SCAN+rVV10's error is 32%, which would miss. The 31 on bare oxides and graphite were 18% off, which passes (rev-vdW-DF2 was 29% off, and misses). The 20 prefactors of desorption were 1.5 decades off, mostly too high, which only just passes, but is no better than guessing one value for all. The 16 free-energy barriers to a first reaction on metals were 26% off, mostly too low, which misses (rev-vdW-DF2 was 26% off, mostly too low, and misses). The 14 free-energy barriers to a layer's decomposition on metals were 51% off, mostly too high, which misses, and is no better than guessing one value for all (rev-vdW-DF2 was 50% off, and misses). The worst was four times too high, in a perfect layer that left its fragments no free site, and 3 more layers gave no value. The 10 chances that a precursor reacts at a collision were 4.2 decades off, too high in 8, which misses, and is no better than guessing one value for all (rev-vdW-DF2 was 4.0 decades off, too high in 8, and misses). About half of those references are our estimates from the dose that saturates a face, whereas the calculation is for its best site. The 12 chances that H₂ or CH₄ reacts at a collision with a metal were 1.6 decades off, too high in 12, which passes (rev-vdW-DF2 was 1.0 decades off, too high in 10, and passes). The 43 full layers' densities were 27% off, which misses. On metals the outcome was right for 42 of 43 molecules that react on heating, and 18 of 27 that leave whole, which misses. Another 5 of its slowest cases hadn't ended. No rate was checked for a precursor of Mo, Ru or Hf, on a native oxide, or for any precursor on a layer. Such calculations failed our test of whether they predict a measured selectivity. A kinetic rule, which we fixed beforehand, turned their energies into a call of growth on one surface, on the other, or with no selectivity. It was right for 22 of 50 published cases (44%), where always saying “no selectivity” is right for 25. Of the 25 selective cases it got 6 and had 3 backwards, and it called 9 of the other 25 selective. Where all the functionals agreed it was right for 19 of 38. On 24 further cases it got 11, as does that same guess. This tests the slabs, the energies and that rule together, and says nothing of any one energy's accuracy. The simpler comparisons of rates that are given here weren't tested themselves, and neither they nor the methods' agreement should be read as a forecast of whether or where a film grows. Each surface is one small, ideal patch, which is taken to stay as it is. A rate is that of the most reactive site that was found, however scarce, so a face with few such sites can seem as reactive as one with many. Steps, grain boundaries, dirt, later reactions, the precursor's decomposition in the gas and the growth of nuclei are left out, so a ratio of first steps' rates isn't a film's selectivity."], "members": [{"member": "Ru(EtCp)₂ [bis(ethylcyclopentadienyl)ruthenium]", "note": "By r²SCAN+rVV10, on Ru(0001) the precursor binds by 3.2 eV and stays, and is assumed to be taken up at every collision, which is an upper limit, as any barrier on its way in is left out. On Ru(0001) its bound state already has a bond far longer than in the gas, and so is partly reacted. On fluorinated Si₃N₄ the precursor is taken up by reacting (N–H* + Ru(EtCp)₂ → N–Ru(EtCp)* + EtCpH), at under 10^-10 s⁻¹. Its calculated uptake is at least tenfold faster on Ru(0001) by all 3 methods. Its binding on Ru(0001) has these doubts. The bound molecule comes within 2.3 Å of its periodic image, so its energy includes that contact. The bound molecule has a bond far longer than in the gas (Ru–C, by 114%), so it's only loosely called whole. Its binding, and the barriers that count from it, are those of a molecule that has already opened or partly come apart. Its binding on fluorinated Si₃N₄ has these doubts. The bound molecule comes within 2.4 Å of its periodic image, so its energy includes that contact.", "r²SCAN+rVV10": 22.0, "rev-vdW-DF2": 21.3, "optB88-vdW": 19.0}, {"member": "Ru(PhEt)(Et-chd) [(1-ethyl-1,4-cyclohexadiene)(ethylbenzene)ruthenium]", "note": "By r²SCAN+rVV10, on Ru(0001) the precursor binds by 3.4 eV and stays, and is assumed to be taken up at every collision, which is an upper limit, as any barrier on its way in is left out. On Ru(0001) its bound state already has a bond far longer than in the gas, and so is partly reacted. On fluorinated Si₃N₄ the precursor is taken up by reacting (Ru(PhEt)(Et-chd) → Ru(PhEt)* + Et-chd), at under 10^-10 s⁻¹, or at about 10^-10 s⁻¹ if the product of another path (N–H* + Ru(PhEt)(Et-chd) → N–Ru(PhEt)(Et-chd·H)* (one of its paths)), which can fall back, is used up at once. On fluorinated Si₃N₄ the top is approximate, so the rate is rough. On fluorinated Si₃N₄ part of that reaction's way has no calculated top, so the rate may be too high. On fluorinated Si₃N₄ that reaction may have an easier way than the one that is given, so the rate may be too low. Its calculated uptake is at least tenfold faster on Ru(0001) by all 3 methods. Its binding on Ru(0001) has these doubts. The bound molecule comes within 2.3 Å of its periodic image, so its energy includes that contact. The bound molecule has a bond far longer than in the gas (Ru–C, by 91%), so it's only loosely called whole. Its binding, and the barriers that count from it, are those of a molecule that has already opened or partly come apart. Its binding on fluorinated Si₃N₄ has these doubts. The bound molecule comes within 2.3 Å of its periodic image, so its energy includes that contact. Its reaction on fluorinated Si₃N₄ has these doubts. Its top is the highest structure on the lowest way through all that DFT's search calculated, and may be no true saddle. A stretch of that way, between two like minima, has no located saddle, and a higher one may lie there."}, {"member": "Ru(dmbd)(CO)₃ [tricarbonyl(2,3-dimethylbutadiene)ruthenium]", "note": "By r²SCAN+rVV10, on Ru(0001) the precursor binds by 4.1 eV and stays, and is assumed to be taken up at every collision, which is an upper limit, as any barrier on its way in is left out. On fluorinated Si₃N₄ the precursor is taken up by reacting (Ru(dmbd)(CO)₃ → Ru(dmbd)(CO)₂* + CO), at under 10^-10 s⁻¹. On fluorinated Si₃N₄ part of that reaction's way has no calculated top, so the rate may be too high. Its calculated uptake is at least tenfold faster on Ru(0001) by all 3 methods. Its reaction on fluorinated Si₃N₄ has these doubts. Its saddle is DFT's version of a proposed path's top, and wasn't joined to the reactants and the product, so a higher one may lie on the way. ", "r²SCAN+rVV10": 14.8, "rev-vdW-DF2": 15.9, "optB88-vdW": 12.7}, {"member": "Ru(tmm)(CO)₃ [tricarbonyl(trimethylenemethane)ruthenium]", "note": "By r²SCAN+rVV10, on Ru(0001) the precursor binds by 4.2 eV and stays, and is assumed to be taken up at every collision, which is an upper limit, as any barrier on its way in is left out. On Ru(0001) its bound state already has a bond far longer than in the gas, and so is partly reacted. On fluorinated Si₃N₄ the precursor is taken up by reacting (N–H* + Ru(tmm)(CO)₃ → N–Ru(CO)₃(tmm·H)*), at about 10^-9 s⁻¹. On fluorinated Si₃N₄ that reaction may have an easier way than the one that is given, so the rate may be too low. Its calculated uptake is at least tenfold faster on Ru(0001) by all 3 methods. Its binding on Ru(0001) has these doubts. The bound molecule has a bond far longer than in the gas (Ru–C, by 61%), so it's only loosely called whole. Its binding, and the barriers that count from it, are those of a molecule that has already opened or partly come apart. Its reaction on fluorinated Si₃N₄ has these doubts. Its saddle is very loose, or another motion's. Its reaction energy is that of a lower form of the product, to which no way was calculated.", "r²SCAN+rVV10": 13.2, "rev-vdW-DF2": 14.2, "optB88-vdW": 11.8}]}, {"quantity": "the precursor's binding energy on the first clean surface less that on the second, in eV, which is negative where the first binds it more strongly", "methods_and_checks": ["Plane-wave PAW DFT, on periodic slabs. Learned potentials quenched any glass and proposed the poses and paths, and r²SCAN+rVV10 refined the lowest, so it gives the structures, bond lengths and charges. The other functionals' energies are single points on those structures, with hybrids only where the slab has a gap. A lower pose or path may exist, and only a few sorts of first reaction were searched. This method's transition states missed our check against measurements: r²SCAN+rVV10 put 18 of 19, mostly of small molecules on silicon and metals, lower against the gas than experiments do, and was off by 0.38 eV on average (76% of their mean size, or 3.7 decades in a rate at 250 °C), and rev-vdW-DF2 by 0.30 eV (59%). A second check judged r²SCAN+rVV10's mean errors by pass marks that we fixed beforehand. Its measurements are mostly of small molecules, and its desorptions mostly of weakly bound ones, near 200 K. The 55 free-energy barriers to desorption from metals were 22% off, mostly too high, which passes, but is no better than guessing one value for all (rev-vdW-DF2 was 30% off, mostly too low, and misses). Without Au and Ag r²SCAN+rVV10's error is 32%, which would miss. The 31 on bare oxides and graphite were 18% off, which passes (rev-vdW-DF2 was 29% off, and misses). The 20 prefactors of desorption were 1.5 decades off, mostly too high, which only just passes, but is no better than guessing one value for all. The 16 free-energy barriers to a first reaction on metals were 26% off, mostly too low, which misses (rev-vdW-DF2 was 26% off, mostly too low, and misses). The 14 free-energy barriers to a layer's decomposition on metals were 51% off, mostly too high, which misses, and is no better than guessing one value for all (rev-vdW-DF2 was 50% off, and misses). The worst was four times too high, in a perfect layer that left its fragments no free site, and 3 more layers gave no value. The 10 chances that a precursor reacts at a collision were 4.2 decades off, too high in 8, which misses, and is no better than guessing one value for all (rev-vdW-DF2 was 4.0 decades off, too high in 8, and misses). About half of those references are our estimates from the dose that saturates a face, whereas the calculation is for its best site. The 12 chances that H₂ or CH₄ reacts at a collision with a metal were 1.6 decades off, too high in 12, which passes (rev-vdW-DF2 was 1.0 decades off, too high in 10, and passes). The 43 full layers' densities were 27% off, which misses. On metals the outcome was right for 42 of 43 molecules that react on heating, and 18 of 27 that leave whole, which misses. Another 5 of its slowest cases hadn't ended. No rate was checked for a precursor of Mo, Ru or Hf, on a native oxide, or for any precursor on a layer. These are calculated steps on ideal slabs, and no forecast of whether or where a film grows, even where the methods agree. A rule that we built on such steps called 22 of 50 published cases of selective deposition rightly (44%), where always saying “no selectivity” gets 25."], "members": [{"member": "Ru(EtCp)₂ [bis(ethylcyclopentadienyl)ruthenium]", "note": "Its binding on Ru(0001) has these doubts. The bound molecule comes within 2.3 Å of its periodic image, so its energy includes that contact. The bound molecule has a bond far longer than in the gas (Ru–C, by 114%), so it's only loosely called whole. Its binding, and the barriers that count from it, are those of a molecule that has already opened or partly come apart. Its binding on fluorinated Si₃N₄ has these doubts. The bound molecule comes within 2.4 Å of its periodic image, so its energy includes that contact.", "r²SCAN+rVV10": -2.29, "rev-vdW-DF2": -1.94, "optB88-vdW": -1.55}, {"member": "Ru(PhEt)(Et-chd) [(1-ethyl-1,4-cyclohexadiene)(ethylbenzene)ruthenium]", "note": "Its binding on Ru(0001) has these doubts. The bound molecule comes within 2.3 Å of its periodic image, so its energy includes that contact. The bound molecule has a bond far longer than in the gas (Ru–C, by 91%), so it's only loosely called whole. Its binding, and the barriers that count from it, are those of a molecule that has already opened or partly come apart. Its binding on fluorinated Si₃N₄ has these doubts. The bound molecule comes within 2.3 Å of its periodic image, so its energy includes that contact. ", "r²SCAN+rVV10": -2.44, "rev-vdW-DF2": -1.98, "optB88-vdW": -1.57}, {"member": "Ru(dmbd)(CO)₃ [tricarbonyl(2,3-dimethylbutadiene)ruthenium]", "r²SCAN+rVV10": -3.35, "rev-vdW-DF2": -2.81, "optB88-vdW": -2.26}, {"member": "Ru(tmm)(CO)₃ [tricarbonyl(trimethylenemethane)ruthenium]", "note": "Its binding on Ru(0001) has these doubts. The bound molecule has a bond far longer than in the gas (Ru–C, by 61%), so it's only loosely called whole. Its binding, and the barriers that count from it, are those of a molecule that has already opened or partly come apart.", "r²SCAN+rVV10": -3.5, "rev-vdW-DF2": -2.94, "optB88-vdW": -2.38}]}]}